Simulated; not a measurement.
{"material": "amorphous ZrO₂", "defect": "Mg in place of Zr", "method": "These results are calculated by density functional theory, in the hybrid HSE06 unless a key names another functional. The film is modelled by 6 periodic cells, with no surface, which were chosen from 12 for a low energy and a wide gap. First the learned potential PET-MAD-S 1.6 quenched them from the melt at about 70 K/ps, with springs to keep hot anions from pairing. r²SCAN then aged each by keeping whichever of over 100 local disturbances lowered it, and r²SCAN+rVV10 relaxed it to zero stress. Plain r²SCAN then relaxed its atoms once more. Each site is a random Zr atom of a cell. The film only relaxes about the defect, and isn't melted or annealed with it, so an impurity that was there during growth may be bonded otherwise. Our plane-wave PAW DFT code relaxed each charge at fixed volume and spin, first in r²SCAN (500 eV) from distorted starts and from the neighbouring charges' structures, and then in HSE06 (450 eV) from the best of those, at Γ. Spin–orbit coupling and zero-point motion are left out. Charged cells have Kumagai and Oba's correction, and vertical levels that of Gake et al., both in our own code, with the film's dielectric constants from perturbation theory in r²SCAN, at Γ in one to three of its cells.", "known_error": "In our tests, mostly on vacancies, H and main-group guests in oxides and nitrides, a site's thermodynamic level in HSE06 moved by 0.05 eV in VASP at the same structures (root mean square), by 0.2 in a cell four times as large, and by 0.2 with 60% more starts, which moved a mean of six sites by 0.1. Most hardly moved, and a few by 1 eV or more. Those starts moved HSE06's vertical levels by 0.4 eV, and formation energies in both HSE06 and r²SCAN by 0.2, apart from two sites in Si₃N₄. Where we compared them, HSE06's gaps of such cells lay from about 1.5 eV under measured ones (SiO₂ and AlN) to about 1 over (Nb₂O₅), so whether a level near an edge is in a real film's gap isn't settled.", "check_against_measurements": "In HSE06, eleven vertical levels in amorphous oxides were 0.9 eV from measured absorption, photoemission and detrapping energies (root mean square), which misses our bar of 0.6, though an absorption also has the attraction that these leave out. The error in a change was 1.2 eV, against 2.1 for predicting none. HSE06's thermodynamic levels in two silicate glasses failed against redox potentials in melts: under 80% of pairs were in order, and changes were worse than predicting none. A melt compensates each charge and these cells don't, and the errors follow the defect's charge, by about 1 eV for each unit.", "definitions": "A level is the Fermi level at which two relaxed charges are equal in energy, whatever barrier lies between them. A vertical level keeps the atoms of its first charge, and has no attraction between electron and hole. Each method's edges are its own highest filled and lowest empty levels of the same cell with nothing added. They can be tail states, and they and the film's own traps can lie on the miscoordinated atoms that a fast quench leaves. U is the level at which a charge gains an electron less that at which it loses one. It is given only at sites where every carrier is on or beside the defect, and the spin on the Mg changes in both steps with no bond between anions made or broken, so its mean needn't be the difference of the mean levels. A carrier counts as spread if under about half of it lies in a sphere of 15 atoms' volume. So small a cell can't hold a shallow, hydrogen-like state. A state with no unpaired electron is spin-restricted. Each method has its own state of each charge, which is the lowest that it found, except that one with a spread carrier has to be 0.7 eV lower to count, and one with a carrier trapped elsewhere 0.5 eV. Charges that weren't tried can be lower, as the film itself can trap further carriers. A bond is any contact within 0.45 Å of the covalent radii's sum that no third atom bridges at over 80°. Formation energies have the Fermi level at the method's own valence edge, and exchange atoms with hcp Mg and ω-Zr. They leave out what the glass itself gained, where undoing the defect shows a gain. If the Mg held all the change, its formal valence would be the charge plus 4. An atom's spin or share is that in its Voronoi cell.", "charges_tried": ["0", "−1", "−2"], "site": "3 of 6", "place_angstrom": [5.41, 5.53, 7.36], "bonds_of_the_Zr_that_was_there_in_r2scan": "O at 2.04, O at 2.08, O at 2.10, O at 2.11, O at 2.12, O at 2.17 Å", "the_host_cells_atoms_by_number_of_bonds_in_r2scan": {"O": {"2": 2, "3": 44, "4": 26}, "Zr": {"5": 1, "6": 14, "7": 17, "8": 4}}, "structure_before_relaxing_made_from_the_r2scan_host": {"lattice_angstrom": [[10.934, -0.122, 0.162], [-0.114, 11.28, 0.072], [0.161, 0.07, 10.862]], "positions_angstrom": {"O1": [3.13, 9.31, 3.2], "O2": [2.6, 5.38, 9.8], "O3": [5.47, 4.79, 5.38], "O4": [10.8, 6.61, 10.31], "O5": [4.55, 7.03, 3.26], "O6": [2.62, 10.76, 8.12], "O7": [4.6, 0.75, 9.43], "O8": [3.43, 4.46, 2.07], "O9": [6.38, 7.21, 7.99], "O10": [10.29, 1.44, 11.53], "O11": [7.09, 6.42, 3.68], "O12": [6.81, 1.28, 4.74], "O13": [9.45, -0.11, 6.65], "O14": [0.7, 9.49, 3.93], "O15": [7.52, 9.7, 7.96], "O16": [8.4, 7.69, 9.93], "O17": [2.09, 2.19, 8.44], "O18": [2.09, 0.56, 2.9], "O19": [9.95, 2.79, 7.47], "O20": [8.09, 10.7, 4.19], "O21": [4.83, 9.09, 8.9], "O22": [7.8, 10.85, 10.19], "O23": [1.36, 7.56, 6.01], "O24": [4.35, 2.72, 0.36], "O25": [3.5, 4.63, 7.32], "O26": [9.49, 7.07, 3.08], "O27": [10.01, 9.75, 10.71], "O28": [7.24, 2.45, 10.12], "O29": [2.85, 8.97, 0.73], "O30": [9.56, 6.37, 6.43], "O31": [8.59, 5.69, 1.14], "O32": [11.3, 3.45, 9.98], "O33": [6.01, 9.33, 2.89], "O34": [0.92, 5.54, 1.14], "O35": [10.4, 11.09, 2.65], "O36": [4.42, 11.37, 4.52], "O37": [10.81, 5.21, 4.39], "O38": [1.76, 3.09, 3.58], "O39": [4.76, 0.81, 1.92], "O40": [8.69, 3.93, 5.16], "O41": [4.44, 7.04, 6.27], "O42": [0.84, 10.7, 6.16], "O43": [-0.87, 3.77, 2.12], "O44": [10.79, 1.36, 4.8], "O45": [3.03, 5.32, 4.55], "O46": [4.48, 3.01, 3.83], "O47": [6.97, 3.86, 3.37], "O48": [7.43, 1.69, 7.17], "O49": [7.08, 4.29, 7.31], "O50": [3.61, 6.7, 0.73], "O51": [1.58, 7.08, 3.39], "O52": [0.49, 8.33, 1.2], "O53": [8.52, -2.15, 1.88], "O54": [2.6, 1.38, 5.91], "O55": [9.32, 8.7, 5.12], "O56": [7.27, 0.68, 1.59], "O57": [3.28, 9.25, 5.98], "O58": [-0.09, 0.63, 8.6], "O59": [2.0, -0.06, 10.96], "O60": [5.85, 5.12, 1.22], "O61": [8.75, 4.98, 9.45], "O62": [4.89, 2.57, 6.55], "O63": [2.16, 8.43, 9.18], "O64": [5.61, 5.13, 9.49], "O65": [1.75, 2.48, 11.95], "O66": [5.15, 10.12, 0.27], "O67": [11.18, 5.35, 8.0], "O68": [6.61, 9.12, 5.47], "O69": [5.36, 10.92, 7.0], "O70": [6.27, 7.72, 11.27], "O71": [10.48, 8.63, 8.12], "O72": [1.26, 3.57, 6.27], "Zr73": [6.75, 3.14, 5.47], "Zr74": [9.7, 6.71, 8.46], "Zr75": [10.09, 10.6, 4.74], "Zr76": [8.11, 3.04, 8.47], "Zr77": [9.52, 7.8, 0.93], "Zr78": [0.22, 1.96, 2.57], "Zr79": [1.01, 1.56, 10.16], "Zr80": [1.61, 5.07, 3.0], "Zr81": [6.15, 0.06, 3.25], "Zr82": [8.96, -0.27, 1.03], "Zr83": [0.53, 1.47, 6.7], "Zr84": [10.26, 4.59, 0.39], "Zr85": [1.49, 9.95, 1.99], "Zr86": [1.77, 4.26, 8.33], "Zr87": [3.31, 3.48, 5.48], "Zr88": [4.24, 4.82, 10.97], "Zr89": [6.99, 5.89, -0.26], "Zr90": [7.69, 8.39, 3.82], "Zr91": [8.64, 5.02, 3.35], "Zr92": [4.13, 0.97, 7.46], "Zr93": [3.44, 10.21, 9.93], "Zr94": [5.26, 5.06, 3.3], "Zr95": [5.36, 8.72, 6.94], "Zr96": [4.59, 8.38, 1.72], "Zr97": [3.38, 2.28, 2.22], "Zr98": [1.96, 7.23, 10.82], "Zr99": [10.34, 4.45, 6.24], "Zr100": [7.32, 11.15, 6.26], "Zr101": [2.62, 10.86, 4.73], "Zr102": [10.79, 7.36, 4.73], "Zr103": [9.37, 10.25, 8.75], "Zr104": [3.12, 7.51, 4.69], "Zr105": [1.57, 9.12, 7.35], "Zr106": [6.62, 9.15, 9.83], "Zr107": [5.93, 1.19, 10.98], "Mg108": [5.41, 5.53, 7.36]}}, "gap_in_hse06_ev": 5.15, "gap_in_r2scan_ev": 3.99, "levels": [{"charges": "0/−1", "above_valence_edge_in_hse06_ev": 1.87, "below_conduction_edge_in_hse06_ev": 3.27, "above_valence_edge_in_r2scan_ev": 0.86, "notes_on_hse06": ["Here the spin changes on the atoms beside the Mg, and hardly on the Mg itself."]}, {"charges": "−1/−2", "above_valence_edge_in_hse06_ev": 1.23, "below_conduction_edge_in_hse06_ev": 3.91, "above_valence_edge_in_r2scan_ev": 0.51, "notes_on_hse06": ["Here the spin changes on the atoms beside the Mg, and hardly on the Mg itself."]}, {"charges": "0/−2", "above_valence_edge_in_hse06_ev": 1.55, "below_conduction_edge_in_hse06_ev": 3.59, "above_valence_edge_in_r2scan_ev": 0.69}], "vertical_levels": [{"from_charge": "−1", "to_charge": "−2", "above_valence_edge_in_hse06_ev": 3.01, "below_conduction_edge_in_hse06_ev": 2.13}], "states_in_hse06": [{"charge": "0", "unpaired_electrons": 0, "carriers": "on or beside the defect", "lowest_of_the_charges_tried_at_fermi_levels": "below 1.55 eV", "formation_energy_in_r2scan_ev": 6.74, "bonds_of_the_added_Mg": "O at 2.00, O at 2.02, O at 2.04, O at 2.09, O at 2.24, O at 2.25 Å", "new_bonds_between_anions": ["O9–O64 at 1.45 Å"], "other_minima": [{"uncorrected_energy_over_this_in_hse06_ev": -0.25, "unpaired_electrons": 0, "carriers": "some trapped elsewhere in the film"}, {"uncorrected_energy_over_this_in_hse06_ev": -0.14, "unpaired_electrons": 0, "carriers": "some trapped elsewhere in the film"}, {"uncorrected_energy_over_this_in_hse06_ev": 0.72, "unpaired_electrons": 2, "carriers": "some trapped elsewhere in the film"}], "unpaired_electrons_tried_in_either_method": [0, 2], "starts": {"HSE06": 4, "r²SCAN": 25}, "largest_force_ev_per_angstrom": 0.016, "relaxed_positions_of_atoms_that_moved_over_0.15_angstrom": {"O9": [6.34, 6.55, 8.79], "O21": [4.92, 8.97, 8.89], "O64": [5.6, 5.45, 9.38], "O70": [6.36, 7.75, 11.41], "Zr95": [5.15, 8.9, 6.87], "Mg108": [5.28, 5.41, 7.16]}}, {"charge": "−1", "unpaired_electrons": 1, "carriers": "on or beside the defect", "formation_energy_in_r2scan_ev": 7.6, "correction_included_in_hse06_ev": 0.25, "bonds_of_the_added_Mg": "O at 2.02, O at 2.06, O at 2.08, O at 2.09, O at 2.17 Å", "atoms_with_most_spin": [{"atom": "O9", "spin": 0.85, "from_the_added_atom_angstrom": 2.6, "bonds": "Zr at 2.31, Zr at 2.38, Zr at 2.67 Å"}], "other_minima": [{"uncorrected_energy_over_this_in_hse06_ev": 0.16, "unpaired_electrons": 1}, {"uncorrected_energy_over_this_in_hse06_ev": 0.59, "unpaired_electrons": 1}], "unpaired_electrons_tried_in_either_method": [1], "starts": {"HSE06": 3, "r²SCAN": 18}, "largest_force_ev_per_angstrom": 0.01, "relaxed_positions_of_atoms_that_moved_over_0.15_angstrom": {"O9": [6.57, 7.35, 8.32], "O64": [5.6, 5.36, 9.45], "Mg108": [5.3, 5.37, 7.31]}}, {"charge": "−2", "unpaired_electrons": 0, "lowest_of_the_charges_tried_at_fermi_levels": "above 1.55 eV", "formation_energy_in_r2scan_ev": 8.11, "correction_included_in_hse06_ev": 0.58, "bonds_of_the_added_Mg": "O at 2.00, O at 2.09, O at 2.09, O at 2.10, O at 2.17 Å", "other_minima": [{"uncorrected_energy_over_this_in_hse06_ev": 0.2, "unpaired_electrons": 0}], "unpaired_electrons_tried_in_either_method": [0], "starts": {"HSE06": 2, "r²SCAN": 11}, "largest_force_ev_per_angstrom": 0.017, "relaxed_positions_of_atoms_that_moved_over_0.15_angstrom": {"O3": [5.35, 4.69, 5.33], "O6": [2.77, 10.63, 8.08], "O7": [4.69, 0.62, 9.44], "O9": [7.55, 7.05, 8.92], "O10": [10.16, 1.73, 11.73], "O15": [7.62, 9.81, 8.03], "O16": [9.01, 8.55, 10.16], "O17": [2.25, 2.14, 8.59], "O21": [5.07, 8.85, 8.86], "O25": [3.4, 4.51, 7.29], "O27": [10.47, 10.75, 10.66], "O30": [9.62, 6.51, 6.53], "O40": [8.64, 4.08, 5.21], "O43": [-0.78, 3.92, 2.24], "O52": [0.48, 8.43, 1.08], "O53": [8.69, -2.08, 1.91], "O58": [-0.04, 0.79, 8.38], "O59": [2.24, -0.07, 10.92], "O61": [8.8, 4.8, 9.65], "O64": [5.51, 5.24, 9.45], "O66": [5.22, 9.97, 0.25], "O70": [6.53, 7.66, 11.37], "Zr74": [9.58, 6.89, 8.58], "Zr77": [9.54, 7.66, 1.1], "Zr79": [0.87, 1.37, 10.21], "Zr82": [8.99, -0.13, 1.09], "Zr83": [0.44, 1.53, 6.56], "Zr89": [6.94, 5.74, -0.32], "Zr92": [4.01, 1.09, 7.57], "Zr93": [3.58, 10.08, 9.91], "Zr95": [5.14, 8.93, 6.85], "Zr99": [10.31, 4.56, 6.35], "Zr103": [9.47, 10.35, 8.83], "Zr106": [6.88, 9.07, 9.88], "Mg108": [5.21, 5.35, 7.3]}}]}